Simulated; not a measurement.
{"formula": "Lu2Sn2O7", "space_group": "Fd-3m", "property": "point defect", "of": {"defect": "interstitial O"}, "method": {"name": "HSE06 supercell at one k-point, with the atoms held where r²SCAN left them after a search in PBEsol, and corrected for its size", "program": "VASP 6.6.1, with our DFT code for the band gap and the permittivities, and pydefect 0.10.1 for the correction", "known_error": "This sort of defect wasn't checked systematically, but donors' levels deeper than 0.1 eV were 0.3 eV from measured ones on average, and anion vacancies' 0.5 eV."}, "notes": ["Charges from 0 to −2 were calculated, in a supercell of 88 atoms whose images lie 10.3 Å apart. There, at one mean-value k-point, away from Γ, VASP relaxed eleven defect structures with PBEsol, and then, with r²SCAN, the best at each charge that the defect held. A relaxation stops, often at its first step in the second functional, once it is predicted to gain under 4 meV more in the first or 8 meV in the second, and that gain is counted. One that runs out of steps may have up to 50 meV left. The size correction (after Kumagai and Oba) uses a static permittivity of 21.", "Only its likeliest places were calculated, so a lower one may have been missed. Only the nearest neighbours are listed, so longer bonds may be left out.", "The remaining notes are on the crystal's structure and ground state.", "The gap in r²SCAN is typically 20 to 30% too narrow, by our tests."], "caution": "Some of these results are doubtful; see the notes after them.", "values": {"host_band_gap_eV": 4.42, "stable_charges": [0, -2], "further_charges_may_be_stable": true, "transition_levels": [{"charges": "0/-2", "above_valence_band_eV": 1.86, "below_conduction_band_eV": 2.56}]}, "structure": {"origin_choice": 2, "cell": {"a": 10.3}, "sites": [["Lu", "16c", 0, 0, 0], ["Sn", "16d", 0.5, 0.5, 0.5], ["O", "8a", 0.125, 0.125, 0.125], ["O", "48f", 0.4098, 0.125, 0.125]], "relaxed_in": "r²SCAN", "starting_structure": "a calculated one from the Materials Project"}, "ground_state": {"method": "r²SCAN", "program": "our DFT code", "energy_above_hull_meV_per_atom": 0, "magnetic_order": "none"}, "notes_on_the_results": {"notes": ["VASP then ran HSE06 on three of the defect's structures and on the perfect cell, with the atoms held. Those are the states that were stable in r²SCAN or might become so, and the hybrid hasn't tested any other charge. The valence-band top is the perfect cell's highest level, moved by r²SCAN's step from its k-point to the true top, and the gap of 4.4 eV is HSE06's by our DFT code. These values leave out spin–orbit coupling, which narrows the ground state's gap by 0.02 eV.", "As the Fermi level rises through the gap, the defect's charge goes from 0 to −2. (0/−2) lies 1.86 eV above the valence-band top and 2.56 eV below the conduction-band bottom. It takes more than one electron at once (negative U), and there the charge −1 lies 0.81 eV higher. No positive state was found to be stable in the gap.", "Counting from the valence-band top, the study from r²SCAN's energies, in the same gap, has (0/−2) at 1.75 eV.", "At a charge of −2, it has 4 Sn at 2.10 Å and 6 O at 2.47 Å. At a charge of 0, it has 1 O at 1.49 Å.", "At a charge of 0, HSE06 leaves a force of 1.3 eV/Å, net of any in the perfect cell, on an atom, so that state might gain up to some tenths of an eV by relaxing.", "No run was made at a positive charge, since the search stops where PBEsol shows no level of the defect's own for more holes, so such a state isn't ruled out.", "HSE06 often makes so wide a gap too narrow, by a few tenths of an eV or, in the widest, by over 2 eV, so levels may lie further from one edge or both than is given, and one just inside the true gap may be missed."]}, "run_times": {"this_property": ["Our DFT code, r²SCAN single point (22 atoms, 4×4×4 k-mesh): 11 s on 4 vCPUs (AMD EPYC).", "Our DFT code, HSE06 single point (22 atoms, 3×3×3 k-mesh): 21 s on 16 vCPUs (AMD EPYC).", "Our DFT code, r²SCAN single point with band energies (22 atoms, 4×4×4 k-mesh, bands at 4 k-points): 11 s on 4 vCPUs (AMD EPYC).", "Our DFT code, r²SCAN DFPT Γ-point phonons, permittivity and Born charges with their ground state (22 atoms, 4×4×4 k-mesh, further k-points of its own for the field's response): 65 s on 16 vCPUs (AMD EPYC).", "pydefect, finite-size charge corrections, 8 runs: 2 to 3 s each on 4 vCPUs, summing to 23 s.", "Its runs, timed or not, include those on the perfect crystal, and the semilocal search for the defect's structures."]}}